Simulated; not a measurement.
{"formula": "InCl3", "space_group": "C2/m", "property": "relaxed structure and ground state", "method": {"name": "PBE0", "program": "dft", "in_general": "The crystal is relaxed with density functional theory in a plane-wave PAW code, using PBE0, a hybrid functional with a quarter of exact exchange, with spin. DFT starts from a learned potential's guess (PET-MAD or PET-OMat) where that lies near the starting structure, and from the starting structure too where the guess goes far. A few collinear magnetic orders are tried wherever a moment survives, and the relaxation keeps the starting symmetry unless such an order lowers it. All this is at 0 K, for perfectly ordered crystals, without zero-point energy, spin–orbit coupling, a Hubbard U or long-range dispersion forces. Here r²SCAN relaxes each crystal first and searches its magnetic orders. PBE0 then relaxes it again on a coarser k-mesh, and its energy is corrected to the usual mesh by the change that r²SCAN shows between the two. In HSE06, where we tested it, that leaves an error of about 2 meV per atom in an insulator, and up to 20 in a metal. Where both functionals give a crystal no moments and a gap of over 0.15 eV, and r²SCAN shows that the coarser mesh displaces its structure, that is corrected in the same way."}, "values": {"volume_Å3_per_atom": 31.3, "density_g_per_cm3": 2.93, "formation_energy_eV_per_atom": -1.26, "band_gap_eV": 5.89, "least_direct_gap_eV": 5.94, "magnetic_order": "none"}, "structure": {"cell": {"a": 6.516, "b": 11.283, "c": 7.095, "beta": 106.23}, "sites": [["In", "4g", 0, 0.1666, 0], ["Cl", "4i", 0.2019, 0, 0.2115], ["Cl", "8j", 0.2547, 0.181, 0.7888]], "relaxed_in": "PBE0", "starting_structure": "a calculated one from the Materials Cloud three-dimensional crystals database, as copied in the data set Massive Atomic Diversity", "before_relaxation": {"space_group": "C2/m", "cell": {"a": 6.454, "b": 11.174, "c": 6.597, "beta": 108.52}, "sites": [["In", "4g", 0, 0.1666, 0], ["Cl", "4i", 0.2167, 0, 0.2319], ["Cl", "8j", 0.2466, 0.1786, 0.7694]]}}, "notes_on_the_results": {"notes": ["Relaxed InCl₃: space group C2/m, 8 atoms in the primitive cell, 31.30 Å³ per atom, 2.93 g/cm³", "Neighbours: In has 6 Cl at 2.53 Å [InCl₆ octahedron, angles 84 to 95°]. Cl1 has 2 In at 2.53 Å (96° apart). Cl2 has 2 In at 2.53 Å (96° apart). The shortest In–In distance is 3.76 Å.", "The strongest bonds, judged by their lengths, form layers, and the shortest contact between those is Cl–Cl at 4.37 Å.", "Formation energy: −1.260 eV per atom, from tetragonal In (space group I4/mmm) and Cl₂ molecules.", "Magnetism: no moments.", "r²SCAN had relaxed the crystal to 28.10 Å³ per atom.", "Band gap (PBE0): 5.89 eV, indirect, from a point near k = (0.25, 0, 0.42) to Γ. The least direct gap is 5.94 eV, at Γ. On this structure r²SCAN's gap is 4.38 eV, from a point near k = (0.16, 1, −0.16) to Γ, and its least direct gap is 4.45 eV. Here k is in the reciprocal axes of the conventional cell."]}, "run_times": {"this_calculation": ["r²SCAN single point, 3 runs (8 atoms): from 6 s (18 k-points) to 16 s (160 k-points) on 4 vCPUs (Intel Xeon), summing to 30 s.", "r²SCAN relaxation (8 atoms, 36 k-points, 6 steps): 9 s on 4 vCPUs (Intel Xeon).", "r²SCAN relaxation (8 atoms, 192 k-points, 2 steps): 7 s on 16 vCPUs (AMD EPYC).", "PBE0 relaxation, 2 runs (8 atoms, 18 k-points): 10 s (2 steps) and 47 s (8 steps) on 16 vCPUs (AMD EPYC).", "r²SCAN single point with band energies (8 atoms, 36 k-points, bands at 109 k-points): 13 s on 16 vCPUs (AMD EPYC).", "r²SCAN single point with band energies (8 atoms, 36 k-points, bands at 38 k-points): 8 s on 4 vCPUs (Intel Xeon).", "PBE0 single point with band energies (8 atoms, 3×3×3 k-mesh, bands at 5 k-points): 11 s on 16 vCPUs (AMD EPYC).", "Together these used 27 vCPU-minutes."]}}